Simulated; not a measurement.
{"formula": "Cs2PaIBr5", "space_group": "I4mm", "property": "relaxed structure and formation energy", "method": {"name": "r²SCAN+rVV10", "program": "dft", "known_error": "On compounds of Pa to Cm in our tests, with or without rVV10, it missed over 50 measured formation enthalpies by 0.07 to 0.08 eV per atom and 147 volumes by 2.2% on average. Its competing phases and elements may have used any of our builds. Put on one zero, their energies agreed within 0.13 meV per atom in nine of ten, but about one magnetic run in fifty ended in another state."}, "notes": ["A learned potential took the relaxation's first steps, and DFT finished it. No distortion of lower symmetry was looked for, except any that an order of spins or orbitals brings, so the crystal may be unstable against one.", "The values with spin–orbit coupling rest on a further run, with no atom moved and the spins started along c. All the others leave it out. With Pa to Cm we haven't tested the coupling's effect on the formation energy against measurement, and it can differ much between functionals and between programs.", "The hull is built from a list of measured and predicted phases of these elements, in the same method. Most of those were relaxed by a learned potential and then loosely by DFT, which in a few left the potential's cell as it was.", "In our tests the cohesive energies of Th to Cm missed by up to 1 eV per atom.", "A label such as Br1 counts that element's sites, in the structure's order.", "Our list of phases has no other structure of this formula, so none was compared.", "Few compounds of Pa have been made, so a missing competing phase is likelier than usual.", "A partly filled 5f shell has several states in r²SCAN, and a calculation can end in one that is up to 0.1 eV per atom above the lowest, with another gap and another ranking of the magnetic orders.", "The moments on protactinium are the spins alone, without the orbital moment, which opposes the spin and is usually as large or larger. The real moments on protactinium, and their order, may be quite different, or they may vanish.", "Protactinium has no stable isotope, so this crystal is radioactive.", "Its gap is called direct or indirect in the zone of the magnetic cell, which is twice as large as the crystal's primitive cell and folds its bands. r²SCAN puts the filled 5f levels of protactinium too high and the empty ones too low, so the real gap may be much wider than r²SCAN's, as it was by 1.5 to 2 eV in our tests of three dioxides.", "With spin–orbit coupling a gap in r²SCAN+rVV10 is usually too narrow, so it needn't be nearer the real one than the gap without.", "r²SCAN+rVV10 can choose the wrong magnetic order, or give one to a crystal that really has none."], "caution": "Some of these results are doubtful; see the notes after them.", "values": {"formation_energy_eV_per_atom": -1.883, "energy_above_hull_meV_per_atom": 5, "cohesive_energy_eV_per_atom": 3.8, "band_gap_eV": 1.27, "gap_is_direct": true, "least_direct_gap_eV": 1.27, "density_g_per_cm3": 4.82, "volume_Å3_per_atom": 39.14, "magnetic_order": "antiferromagnetic", "kind_of_order_is_decided_in_this_method": false, "net_moment_μB_per_formula_unit": 0.0, "formation_energy_with_spin_orbit_eV_per_atom": -1.878, "band_gap_with_spin_orbit_eV": 1.04, "dimensions_of_bonding": 3, "is_polar": true, "nearest_neighbours_Å": {"Pa–Br": 2.79, "Pa–I": 3.03, "Cs–Br": 3.94}, "neighbours": {"Cs": "10 Br (4 at 3.94, 2 at 3.95 and 4 at 4.00 Å) and 2 I at 3.95 Å [CsBr₁₀I₂ cuboctahedron]", "Pa": "5 Br (4 at 2.79 and 1 at 2.80 Å) and 1 I at 3.03 Å [PaBr₅I octahedron]", "I": "1 Pa at 3.03 Å and 4 Cs at 3.95 Å", "Br1": "1 Pa at 2.80 Å and 4 Cs at 3.95 Å", "Br2": "1 Pa at 2.79 Å and 4 Cs (2 at 3.94 and 2 at 4.00 Å)"}, "lowest_mixture_of_other_formulas": [{"formula": "Cs2PaBr6", "space_group": "Fm-3m", "share_of_atoms": 0.833, "formation_energy_eV_per_atom": -1.963, "structure_is_by_analogy": true}, {"formula": "Cs2PaI6", "space_group": "Fm-3m", "share_of_atoms": 0.167, "formation_energy_eV_per_atom": -1.514, "structure_is_from": "OQMD"}], "energy_above_that_mixture_meV_per_atom": 5}, "structure": {"cell": {"a": 7.898, "c": 11.294}, "sites": [["Cs", "4b", 0, 0.5, 0], ["Pa", "2a", 0, 0, 0.2475], ["I", "2a", 0, 0, 0.516], ["Br", "2a", 0, 0, -0.0001], ["Br", "8c", 0.2498, 0.2498, 0.2533]], "relaxed_in": "r²SCAN+rVV10", "before_relaxation": {"source": "a calculated one from the Alexandria database", "space_group": "I4mm", "cell": {"a": 8.209, "c": 11.732}, "sites": [["Cs", "4b", 0, 0.5, 0], ["Pa", "2a", 0, 0, 0.2496], ["I", "2a", 0, 0, 0.5108], ["Br", "2a", 0, 0, 0.0101], ["Br", "8c", 0.2415, 0.2415, 0.2532]]}}, "notes_on_the_results": {"notes": ["The formation energy is relative to bcc Cs, tetragonal Pa, solid I₂ and solid Br₂.", "The magnetic order is undecided, since the lowest states are too close to rank with confidence. The spins lie 7.9 Å or more apart and hardly couple, so they would be paramagnetic at all but the lowest temperatures.", "The gap depends on the order: in r²SCAN+rVV10 and on the same k-points, another state, with a net moment of 1.0 μB per formula unit, has a gap that is 0.08 eV narrower."]}, "run_times": {"relaxation_and_ground_state": ["The learned potential PET-MAD, first guess at the structure, which DFT may not use (9 atoms): 14 s on 4 vCPUs (AMD EPYC).", "r²SCAN+rVV10 single point, 6 runs: from 8 s (9 atoms, 16 k-points, light settings) to 33 s (18 atoms, 8 k-points, spin-polarised, light settings) on 4 vCPUs, summing to 1.9 min.", "r²SCAN+rVV10 single point (18 atoms, 16 k-points, spin-polarised, light settings): 9 s on 16 vCPUs (AMD EPYC).", "r²SCAN+rVV10 relaxation (9 atoms, 3×3×3 k-mesh, spin-polarised, 7 steps): 44 s on 4 vCPUs (AMD EPYC).", "r²SCAN+rVV10 relaxation, 3 runs (spin-polarised, 2 steps): from 8 s (9 atoms, 5×5×5 k-mesh) to 43 s (18 atoms, 64 k-points) on 16 vCPUs, summing to 75 s.", "r²SCAN+rVV10 single point with band energies, 3 runs (18 atoms, spin-polarised): from 10 s (8 k-points, bands at 8 k-points) to 39 s (64 k-points, bands at 26 k-points) on 16 vCPUs (AMD EPYC), summing to 81 s.", "r²SCAN+rVV10+SOC single point with band energies, 2 runs (18 atoms, 8 k-points): 26 s (bands at 8 k-points) and 55 s (with a search for the band edges over many further k-points) on 16 vCPUs.", "Together these used 77 vCPU-minutes."]}}